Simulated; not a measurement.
{"formula": "Rb4LaCe3Se8", "space_group": "R-3m", "property": "relaxed structure and formation energy", "method": {"name": "r²SCAN+rVV10", "program": "dft"}, "notes": ["A learned potential took the relaxation's first steps, and DFT finished it. No distortion of lower symmetry was looked for, except any that an order of spins or orbitals brings, so the crystal may be unstable against one.", "The hull is built from a list of measured and predicted phases of these elements, in the same method. Most of those were relaxed by a learned potential and then loosely by DFT, which in a few left the potential's cell as it was.", "A label such as Rb1 counts that element's sites, in the structure's order.", "The formation energy is relative to bcc Rb, double hcp La, fcc Ce and trigonal Se.", "Our list of phases has no other structure of this formula, so none was compared.", "r²SCAN leaves the 4f electron of trivalent Ce at the Fermi level, which can make an insulator a metal. A partly filled 4f shell has several states in r²SCAN, and a calculation can end in one that is up to 0.1 eV per atom above the lowest.", "r²SCAN+rVV10 can choose the wrong magnetic order, or give one to a crystal that really has none.", "The moment on Ce is the spin alone, without the orbital moment, which opposes the spin and is usually larger."], "caution": "Some of these results are doubtful; see the notes after them.", "values": {"formation_energy_eV_per_atom": -2.034, "energy_above_hull_meV_per_atom": 0, "cohesive_energy_eV_per_atom": 4.67, "band_gap_eV": 0.98, "density_g_per_cm3": 4.81, "volume_Å3_per_atom": 33.1, "magnetic_order": "ferrimagnetic", "kind_of_order_is_decided_in_this_method": false, "net_moment_μB_per_formula_unit": 1.0, "dimensions_of_bonding": 3, "is_polar": false, "nearest_neighbours_Å": {"Ce–Se": 3.0, "La–Se": 3.02, "Rb–Se": 3.44}, "neighbours": {"Rb1": "6 Se at 3.44 Å [RbSe₆ octahedron, angles 79 to 101°]", "Rb2": "6 Se at 3.46 Å [RbSe₆ octahedron, angles 79 to 101°]", "La": "6 Se at 3.02 Å [LaSe₆ octahedron, angles 86 to 94°]", "Ce": "6 Se at 3.00 Å [CeSe₆ octahedron, angles 86 to 94°]", "Se1": "3 Ce at 3.00 Å and 3 Rb at 3.46 Å", "Se2": "2 Ce at 3.00 Å, 1 La at 3.02 Å and 3 Rb (1 at 3.44 and 2 at 3.46 Å)"}, "lowest_mixture_of_other_formulas": [{"formula": "RbCeSe2", "space_group": "R-3m", "share_of_atoms": 0.75, "formation_energy_eV_per_atom": -2.017, "structure_is_from": "the Materials Project"}, {"formula": "RbLaSe2", "space_group": "R-3m", "share_of_atoms": 0.25, "formation_energy_eV_per_atom": -2.088, "structure_is_from": "the Materials Project"}], "energy_above_that_mixture_meV_per_atom": 0}, "structure": {"cell": {"a": 8.815, "c": 23.611}, "sites": [["Rb", "3a", 0, 0, 0], ["Rb", "9e", 0.5, 0, 0], ["La", "3b", 0, 0, 0.5], ["Ce", "9d", 0.5, 0, 0.5], ["Se", "6c", 0, 0, 0.2341], ["Se", "18h", 0.1655, 0.8345, 0.0988]], "relaxed_in": "r²SCAN+rVV10", "before_relaxation": {"source": "a calculated one from the Alexandria database", "space_group": "R-3m", "cell": {"a": 8.865, "c": 23.942}, "sites": [["Rb", "3a", 0, 0, 0], ["Rb", "9e", 0.5, 0, 0], ["La", "3b", 0, 0, 0.5], ["Ce", "9d", 0.5, 0, 0.5], ["Se", "6c", 0, 0, 0.233], ["Se", "18h", 0.1652, 0.8348, 0.0999]]}}, "notes_on_the_results": {"notes": ["The lowest orders that were compared lie within 1 meV per magnetic atom of each other, so in this method the crystal would order only below about 10 K, if at all, unless other pairs of spins couple more strongly.", "Through its 6 Se, La shares edges with 6 Ce. Through its 6 Se, Ce shares edges with 2 La and 4 Ce. That count leaves out Rb.", "The magnetic order is undecided, since the lowest states are too close to rank with confidence.", "Whether the band gap is direct is left open, since the calculated cell is nearly 4 copies of a smaller one, whose bands it folds together.", "Beside the open 4f shell of trivalent Ce, the gap in r²SCAN+rVV10 usually opens at the 4f levels, and one of this size was typically a third of HSE06's in our tests."], "on_the_method": {"known_error": "On compounds with a large volume per atom in our tests, it missed measured formation enthalpies by 0.06 eV per atom and volumes by 1.7% on average. Its competing phases and elements may have used any of our builds. Put on one zero, their energies agreed within 0.13 meV per atom in nine of ten, but about one magnetic run in fifty ended in another state."}}, "run_times": {"relaxation_and_ground_state": ["The learned potential PET-MAD, first guess at the structure, which DFT may not use (16 atoms): 10 s on 4 vCPUs (Intel Xeon).", "r²SCAN+rVV10 single point, 3 runs (16 atoms, spin-polarised): from 40 s (3×3×3 k-mesh, light settings) to 57 s (25 k-points) on 4 vCPUs (AMD EPYC), summing to 2.4 min.", "r²SCAN+rVV10 single point, 7 runs (spin-polarised): from 48 s (16 atoms, 3×3×3 k-mesh, light settings) to 10 min (32 atoms, 54 k-points) on 16 vCPUs, summing to 20 min.", "r²SCAN+rVV10 relaxation (16 atoms, 50 k-points, spin-polarised, 4 steps): 3.2 min on 16 vCPUs (Intel Xeon).", "r²SCAN+rVV10 single point (16 atoms, 3×3×3 k-mesh, light settings): 9 s on 4 vCPUs (AMD EPYC).", "r²SCAN+rVV10 single point with band energies, 2 runs (16 atoms, 108 k-points, spin-polarised): 78 s (bands at 15 k-points) and 5.4 min (bands at 70 k-points) on 16 vCPUs.", "Together these used 8.1 vCPU-hours."]}}